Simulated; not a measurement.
{"formula": "Bi2NiGeO6", "space_group": "R3", "property": "phonon spectrum", "method": {"name": "harmonic phonons by finite displacements in r²SCAN+U", "program": "The DFT code for the forces and phonopy 4.13 for the dynamical matrices, with our own scripts for the force constants, their interpolation and the sums", "known_error": "In our tests of r²SCAN on magnetic insulators, mostly with a U, the highest optical frequency at Γ, without any longitudinal shift, was typically 1% from the measured one and at worst 35% (17 crystals), and the entropy, which lacks the spins' part, up to 22% too low (4). Those tests had phonopy's usual interpolation, and not this one, which hasn't been tested against measurement. It's least sure for the softest sound waves, which it can make too stiff or too soft, and so for the displacements, above all in layers, chains or molecules."}, "notes": ["The force constants are from frozen waves at 8 distinct wavevectors, on a superlattice that is at least 11 Å across.", "Its magnetic state has less symmetry than its space group, as has any distortion that comes with it, which can split modes, and where it makes two kinds of one named point, the softer is listed.", "The LO–TO splitting is from Born charges and ε∞ found by perturbation theory with PBEsol+U, on the crystal as relaxed in PBEsol+U, with a U of 6.2 eV on Ni, so the longitudinal modes and the highest frequency are less sure than the rest.", "The sums over the modes are given whether or not the crystal survives to each temperature, and leave out anharmonicity, thermal expansion and the spins' part.", "An instability between the calculated wavevectors could be missed, as could a weak one to a uniform strain.", "The Debye temperature is that of a Debye spectrum with the same mean frequency, and can lie far from the usual one, which rests on the sound waves.", "Wavevectors q are in the reciprocal axes of the conventional cell.", "The vibrations are calculated without spin–orbit coupling, which can shift them with such heavy atoms.", "The remaining notes are on the crystal's structure and ground state.", "In our tests on oxides of divalent Mn or Ni, the gap in r²SCAN with a U was mostly too narrow, by up to 1.8 eV.", "With spin–orbit coupling a gap in r²SCAN+U is usually too narrow, so it needn't be nearer the real one than the gap without.", "r²SCAN+U can choose the wrong magnetic order, or give one to a crystal that really has none."], "values": {"has_imaginary_modes": false, "highest_frequency_cm-1": 685, "optical_frequencies_at_gamma_cm-1": [84, 84, 116, 133, 133, 154, 233, 240, 240, 263, 263, 271, 325, 331, 331, 355, 356, 365, 401, 401, 457, 457, 469, 568, 568, 575, 685], "frequencies_at_zone_boundary_cm-1": {"q = (0, 1/2, 1)": [57, 67, 70, 76, 98, 115, 152, 174, 175, 199, 227, 240, 251, 268, 277, 298, 328, 340, 367, 394, 400, 422, 461, 498, 512, 553, 563, 573, 605, 664], "q = (1/2, 0, 1/2)": [60, 61, 78, 79, 88, 95, 159, 174, 194, 207, 225, 241, 250, 266, 290, 309, 325, 332, 354, 374, 401, 423, 469, 480, 501, 521, 549, 561, 650, 669], "q = (0, 0, 3/2)": [68, 68, 73, 73, 92, 111, 183, 183, 198, 198, 208, 238, 260, 260, 271, 324, 324, 330, 369, 369, 420, 420, 491, 491, 502, 523, 545, 545, 650, 664]}, "dispersion_cm-1": {"(ζ, 0, 0)": {"ζ = 0": [0, 0, 0, 84, 95, 115, 133, 154, 177, 233, 240, 259, 263, 271, 271, 325, 331, 353, 355, 365, 398, 401, 450, 457, 469, 504, 569, 575, 613, 685], "ζ = 3/4*": [55, 62, 80, 83, 97, 103, 162, 176, 204, 210, 226, 243, 249, 267, 275, 309, 330, 350, 352, 370, 405, 418, 474, 487, 503, 521, 550, 565, 631, 670], "ζ = 3/2": [57, 67, 70, 76, 98, 115, 152, 174, 175, 199, 227, 240, 251, 268, 277, 298, 328, 340, 367, 394, 400, 422, 461, 498, 512, 553, 563, 573, 605, 664]}, "(ζ, ζ, 0)": {"ζ = 0": [0, 0, 0, 84, 95, 115, 133, 154, 177, 233, 240, 259, 263, 271, 271, 325, 331, 353, 355, 365, 398, 401, 450, 457, 469, 504, 569, 575, 613, 685], "ζ = 1/3*": [61, 67, 78, 85, 90, 99, 171, 186, 200, 206, 225, 235, 244, 267, 285, 306, 326, 336, 370, 382, 400, 413, 465, 482, 509, 530, 558, 568, 635, 662], "ζ = 1/2": [57, 67, 70, 76, 98, 115, 152, 174, 175, 199, 227, 240, 251, 268, 277, 298, 328, 340, 367, 394, 400, 422, 461, 498, 512, 553, 563, 573, 605, 664]}, "(0, 0, ζ)": {"ζ = 0": [0, 0, 0, 84, 84, 116, 133, 133, 179, 240, 240, 258, 263, 263, 279, 331, 331, 342, 355, 356, 401, 401, 457, 457, 466, 520, 568, 569, 599, 685], "ζ = 3/4*": [38, 39, 78, 85, 86, 110, 143, 156, 183, 228, 231, 252, 263, 266, 269, 328, 334, 337, 352, 366, 400, 420, 469, 475, 483, 523, 554, 564, 619, 681], "ζ = 3/2": [68, 68, 73, 73, 92, 111, 183, 183, 198, 198, 208, 238, 260, 260, 271, 324, 324, 330, 369, 369, 420, 420, 491, 491, 502, 523, 545, 545, 650, 664]}}, "density_of_states": {"bin_width_cm-1": 40, "percent_of_modes": [1, 10, 9, 2, 7, 9, 10, 5, 9, 6, 6, 4, 6, 6, 4, 3, 3, 0]}, "mean_frequency_cm-1": 314, "mean_frequency_by_element_cm-1": {"Bi": 101, "Ni": 219, "Ge": 270, "O": 408}, "debye_temperature_of_the_mean_frequency_K": 601, "widest_gap_cm-1": 27, "branch_groups": [{"branches": 6, "range_cm-1": [0, 116], "kinetic_energy_percent": {"Bi": 86}}, {"branches": 16, "range_cm-1": [132, 423], "kinetic_energy_percent": {"O": 63, "Ni": 17, "Ge": 15}}, {"branches": 6, "range_cm-1": [450, 575], "kinetic_energy_percent": {"O": 95}}, {"branches": 1, "range_cm-1": [599, 650], "kinetic_energy_percent": {"O": 93}}, {"branches": 1, "range_cm-1": [659, 685], "kinetic_energy_percent": {"O": 98}}], "zero_point_energy_meV_per_atom": 58.3, "vibrational_free_energy_meV_per_atom": {"50 K": 58, "100 K": 56, "200 K": 44, "298 K": 25, "600 K": -72, "1000 K": -258}, "vibrational_entropy_J_per_K_mol_atoms": {"50 K": 2.2, "100 K": 6.5, "200 K": 15.3, "298 K": 22.6, "600 K": 38.1, "1000 K": 50.3}, "isochoric_heat_capacity_J_per_K_mol_atoms": {"50 K": 4.0, "100 K": 9.0, "200 K": 16.4, "298 K": 20.1, "600 K": 23.5, "1000 K": 24.4}, "isochoric_specific_heat_at_298_K_J_per_g_K": 0.311, "mean_on_site_force_constant_N_per_m": {"Bi": 179, "Ni": 186, "Ge": 376, "O": 176}, "rms_displacement_along_one_axis_at_298_K_Å": {"Bi": 0.079, "Ni": 0.071, "Ge": 0.064, "O": 0.084}, "rms_displacement_along_one_axis_at_0_K_Å": {"Bi": 0.032, "Ni": 0.039, "Ge": 0.034, "O": 0.056}, "rms_displacement_by_axis_at_298_K_Å": {"Bi": {"c": 0.072, "perpendicular to c": 0.083}, "Ni": {"c": 0.072, "perpendicular to c": 0.07}, "Ge": {"c": 0.065, "perpendicular to c": 0.063}, "O": {"c": 0.082, "perpendicular to c": 0.084}}}, "structure": {"cell": {"a": 5.524, "c": 13.636}, "sites": [["Bi", "3a", 0, 0, 0], ["Bi", "3a", 0, 0, 0.5005], ["Ni", "3a", 0, 0, 0.2257], ["Ge", "3a", 0, 0, 0.721], ["O", "9b", 0.0006, 0.441, 0.4559], ["O", "9b", 0.115, 0.7487, 0.2945]], "relaxed_in": "r²SCAN+U (U = 2.4 eV on Ni)", "starting_structure": "a calculated one from the Alexandria database"}, "ground_state": {"method": "r²SCAN+U", "program": "dft", "energy_above_hull_meV_per_atom": 66, "magnetic_order": "antiferromagnetic"}, "notes_on_the_results": {"notes": ["For the interpolation, each force constant, apart from the dipoles' part, which is summed by Ewald's method, is shared among its pair's periodic images, with weights that fall as the seventh power of their distance, and the shares are then adjusted to meet Born and Huang's conditions of rotational invariance and zero stress. That leaves the modes at the superlattice's own wavevectors as they were calculated.", "The optical frequencies at Γ are without the shift of the longitudinal modes, which takes none above the highest.", "The zone's boundary is listed only where a wave doubles the cell. The softest mode there has 97% of its kinetic energy on Bi, and moves the atoms mostly perpendicular to c. Bi moves furthest.", "The forces are those of its calculated antiferromagnetic order at 0 K.", "The dispersion's lines are in the reciprocal axes of the conventional cell, and run from Γ up to the wave that doubles the primitive cell. A point with * is interpolated, which is least sure for the lowest branches, and can make a real mode imaginary, or an imaginary one real. At ζ = 0 the longitudinal modes have their shift for that direction. The moments make some equivalent directions unlike. Each line is only one of those, and its indices don't say which."]}, "run_times": {"this_property": ["r²SCAN+U single point, 280 runs (spin-polarised): from 21 s (20 atoms, 96 k-points) to 7.1 min (40 atoms, 48 k-points) on 16 vCPUs, summing to 6.2 h.", "PBEsol+U single point (20 atoms, 36 k-points, spin-polarised): 37 s on 4 vCPUs (Intel Xeon).", "PBEsol+U single point (20 atoms, 150 k-points, spin-polarised): 17 s on 16 vCPUs (AMD EPYC).", "PBEsol+U relaxation (20 atoms, 36 k-points, spin-polarised, 6 steps): 51 s on 16 vCPUs (Intel Xeon).", "PBEsol+U single point with band energies, 2 runs (20 atoms, 150 k-points, spin-polarised): 32 s (bands at 56 k-points) and 34 s (bands at 152 k-points) on 16 vCPUs (AMD EPYC).", "PBEsol+U DFPT permittivity and Born charges with their ground state (20 atoms, 36 k-points, further k-points of its own for the field's response, spin-polarised): 34 s on 16 vCPUs (AMD EPYC).", "phonopy, phonon spectrum and thermal properties from given force constants (10 atoms): 5 s on 4 vCPUs (AMD EPYC).", "phonopy, phonon spectrum and thermal properties from given force constants (10 atoms): 30 s on 1 vCPU (Intel Xeon).", "phonopy, phonon density of states from given force constants (10 atoms): 13 s on 1 vCPU (Intel Xeon).", "phonopy, phonon dispersion from given force constants (10 atoms): 1 s on 1 vCPU (Intel Xeon).", "Together these used 100 vCPU-hours."]}}